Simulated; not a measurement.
{"formula": "CsTlPbF4", "space_group": "I4mm", "property": "orbital make-up of the electronic states", "method": {"name": "r²SCAN, with Löwdin's projections of the states", "program": "our DFT code", "known_error": "In our tests on 61 crystals, our DFT code and VASP agreed within 0.05 eV on a centre and 1 point on a share nine times in ten, but another choice of orbitals often changes a share by 10 to 60% of itself, and typically moves a centre by 0.1 eV, or by 0.3 for an early metal's d and 0.7 for a metal's p."}, "notes": ["Our DFT code projects the states on free atoms' orbitals, made orthogonal by Löwdin's method, and our own script averages over energy, so counts and shares are approximate.", "A shell's centre is the mean energy of the middle 80% of its filled states, over all its element's atoms, and its marks are the means around their 10% and 90% points. Its count includes its share of the bonds, so a formally empty shell has one too.", "What a shell has below the lowest energy that is counted, as in the 2s bands of N, O and F, is left out, so its count can be short.", "Energies are from the valence-band top, and states are counted down to −12 eV, or −17 for Cs 5p, Tl 6s and Pb 6s. A shell may have gaps between its marks, so its centre is a mean and needn't be a level. Weight in a distant band can pull a mark far out, and the centre too.", "The shares of the highest filled and the lowest empty state are means over any states that are degenerate with them. Those within 0.3 eV can differ, since a flatter band nearby can outweigh that state.", "The rest of the states lies in shells that aren't named, such as most elements' outer s, or in no orbital, as between the atoms. Most metals' empty p shells aren't projected on, so their neighbours' counts and shares take in part of that weight.", "The empty d shell of Cs isn't projected on, so the other atoms' shares take in part of that weight.", "These states are calculated without spin–orbit coupling, which would split Cs 5p, Pb 6p and Tl 6p.", "The remaining notes are on the crystal's structure and ground state.", "Without spin–orbit coupling, the gap in r²SCAN of a halide of Tl or Pb is typically about 10% too narrow.", "With spin–orbit coupling a gap in r²SCAN is usually too narrow, so it needn't be nearer the real one than the gap without."], "values": {"filled_shells": {"Cs 5p": {"electrons_per_atom": 5.9, "centre_eV": -7.56, "lower_mark_eV": -7.8, "upper_mark_eV": -6.9}, "Tl 6s": {"electrons_per_atom": 1.9, "centre_eV": -3.79, "lower_mark_eV": -5.1, "upper_mark_eV": -1.7}, "Tl 6p": {"electrons_per_atom": 0.4, "centre_eV": -3.65, "lower_mark_eV": -6.6, "upper_mark_eV": -1.8}, "Pb 6s": {"electrons_per_atom": 1.8, "centre_eV": -5.28, "lower_mark_eV": -8.0, "upper_mark_eV": -0.7}, "Pb 6p": {"electrons_per_atom": 0.8, "centre_eV": -4.23, "lower_mark_eV": -6.2, "upper_mark_eV": -2.1}, "F 2p": {"electrons_per_atom": 5.7, "centre_eV": -3.33, "lower_mark_eV": -4.9, "upper_mark_eV": -2.2}}, "shares_within_0.3_eV_of_the_valence_band_top_percent": {"F 2p": 56, "Pb 6s": 36, "Pb 6p": 4, "Tl 6s": 2, "Tl 6p": 1, "the rest": 1}, "shares_within_0.3_eV_of_the_conduction_band_bottom_percent": {"Tl 6p": 65, "Pb 6p": 15, "F 2p": 8, "Pb 6s": 1, "the rest": 10}, "shares_of_the_highest_filled_state_percent": {"F 2p": 56, "Pb 6s": 37, "Pb 6p": 3, "Tl 6s": 2, "Tl 6p": 1, "the rest": 1}, "shares_of_the_lowest_empty_state_percent": {"Tl 6p": 69, "Pb 6p": 9, "F 2p": 7, "Pb 6s": 2, "the rest": 13}}, "structure": {"cell": {"a": 4.782, "c": 14.437}, "sites": [["Cs", "2a", 0, 0, 0], ["Tl", "2a", 0, 0, 0.2947], ["Pb", "2a", 0, 0, 0.6492], ["F", "2a", 0, 0, 0.4641], ["F", "2a", 0, 0, 0.8065], ["F", "4b", 0, 0.5, 0.1592]], "relaxed_in": "r²SCAN", "starting_structure": "a calculated one from the Alexandria database"}, "ground_state": {"method": "r²SCAN", "program": "our DFT code", "energy_above_hull_meV_per_atom": 70, "magnetic_order": "none"}, "notes_on_the_results": {"notes": ["The highest energy at which Cs 5p holds most of the states is −7.28 eV, with no empty range between that and the next filled states."]}, "run_times": {"this_property": ["Our DFT code, r²SCAN single point with density of states (7 atoms, 6×6×6 k-mesh, 12×12×12 k-mesh for the density of states): 24 s on 16 vCPUs (Intel Xeon)."]}}